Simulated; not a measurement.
{"formula": "ZrGe2F8", "space_group": "C2/m", "property": "band gap under pressure", "method": {"name": "r²SCAN+rVV10, from cells of slightly less and more volume with the shape and atoms relaxed, at 0 K", "program": "dft", "known_error": "In our tests of r²SCAN on nine mostly stiff crystals without moments, the gap's dE/d ln V was on average 1.0 eV from the measured one and its dE/dP 7 meV per GPa, though a soft crystal's error per GPa can be many times that."}, "notes": ["Its molecules, chains or layers are only weakly bound to one another, so the modulus, and any slope per GPa, is rough.", "The remaining notes are on the crystal's structure and ground state.", "The gap of a halide in r²SCAN+rVV10 is typically 25 to 35% too narrow, by our tests."], "caution": "Some of these results are doubtful; see the notes after them.", "structure": {"cell": {"a": 9.225, "b": 7.263, "c": 5.099, "beta": 104.2}, "sites": [["Zr", "2a", 0, 0, 0], ["Ge", "4i", 0.3564, 0, 0.715], ["F", "4i", 0.1318, 0, 0.7325], ["F", "4i", 0.3838, 0, 0.0834], ["F", "8j", 0.1283, 0.1972, 0.2183]], "relaxed_in": "r²SCAN+rVV10", "starting_structure": "a calculated one from the Alexandria database"}, "values": {"gap_slope_with_pressure_meV_per_GPa": -118, "gap_slope_with_log_volume_eV": 2.78, "least_direct_gap_slope_with_log_volume_eV": 3.02, "hydrostatic_bulk_modulus_GPa": 23.7}, "ground_state": {"method": "r²SCAN+rVV10", "program": "dft", "energy_above_hull_meV_per_atom": 78, "band_gap_eV": 4.7, "magnetic_order": "none"}, "notes_on_the_results": {"notes": ["With 2% less and more volume (steps of 0.02 in ln V), and the shape and atoms relaxed, the pressure changes by +0.52 and −0.43 GPa, which is a bulk modulus of 23.7 GPa. Each 1% of volume changes a by 0.34%, b by 0.14% and c by 0.54%, and the angles too.", "The r²SCAN+rVV10 gap changes by −58 meV when squeezed and by +54 meV when stretched, so dE/d ln V is 2.78 eV and dE/dP is −117.6 meV per GPa.", "The least direct gap changes by −66 meV when squeezed and by +55 meV when stretched, so its dE/d ln V is 3.02 eV and its dE/dP is −127.8 meV per GPa.", "In this method a strain lowers the structure's energy, so it is mechanically unstable, and these results are for it with its symmetry kept."]}, "run_times": {"this_property": ["r²SCAN+rVV10 relaxation in a fixed cell, 9 runs (11 atoms, 256 k-points): from 8 s (1 step) to 21 s (7 steps) on 16 vCPUs (AMD EPYC), summing to 2.1 min.", "r²SCAN+rVV10 single point with band energies, 3 runs (11 atoms, 60 k-points, bands at 70 k-points): 5 to 7 s each on 16 vCPUs (AMD EPYC), summing to 18 s.", "Together these used 39 vCPU-minutes."]}}